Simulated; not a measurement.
{"compound": "Y(iPr-guan)3", "formula": "C27H60N9Y", "g_per_mol": 599.7, "ligands_with_charges_guessed_from_their_bond_lengths": {"iPr-guan": "CC(C)N=C(N(C)C)[N-]C(C)C, bound by 2 N"}, "crystal": "The start is a measured structure (at 113 K, Andrian P. Milanov et al., 2008, doi:10.1021/ic801432b; COD 4306610). As it's used here, it's in P-1 and is made of molecules, with 2 C27H60N9Y in a primitive cell.", "method": "Plane-wave PAW DFT in VASP 6.6.1, at 520 eV, without spin–orbit coupling. rev-vdW-DF2 relaxed the crystal, with its cell and in its starting symmetry unless a mode at Γ proved clearly unstable, and the free molecule. r²SCAN-D4, r²SCAN+rVV10 and, in all but the dearest crystals, PBE0-D4 are single points on those structures. The compound is taken to stay this crystal and to evaporate whole: melting, other crystal forms, the loss of a ligand and decomposition weren't calculated, so a value doesn't show that it can be sublimed. Each molecule is in a cube that keeps it over 9 Å from its images, with a dipole correction. The crystal's k-mesh is 2×2×1 for its energies, in a primitive cell of 10.5×11.2×16.0 Å, and repeats over at least 10.5 Å for its relaxation. PBE0's exact exchange is cut off at 7 Å in both phases. No larger or smaller molecule was tried in the vapour. Every method shares rev-vdW-DF2's harmonic vibrations. The crystal has no thermal expansion or disorder, which overstates the entropy of sublimation and the pressure. The gas is ideal, with one conformer and any mirror image. Above its melting point the real pressure is the liquid's, which is lower. The vibrations come from finite differences, of 0.015 Å in the gas and 0.015 Å in the crystal, in a cell of 194 atoms at one k-point, with Phonopy and no dipole–dipole correction. Imaginary modes count as real, and none as under 8 cm⁻¹. By our own approximation, each group that can turn has a weak further spring, so that its entropy tends to a free rotor's and doesn't grow without limit.", "known_errors": ["In a check against measurements, rev-vdW-DF2 met our marks for enthalpies and temperatures, but missed our mark for changes between like compounds. They're mostly halides, carbonyls, cyclopentadienyls and β-diketonates, with no amide or alkoxide. Some vibrations, single points and gases' shapes were redone after its first scores.", "On 69 measured crystals the enthalpy's mean error was 13% in rev-vdW-DF2, 13% in r²SCAN-D4, 19% in r²SCAN+rVV10 and 11% in PBE0-D4, with biases of +8%, +3%, +17% and +3%. Part of that is the measurements', as two of one compound differ by 13% on average, in the 39 that have several. In rev-vdW-DF2 the change between 92 like pairs was off by 14 kJ/mol (81% of its mean size), with the right sign in 40 of the 53 changes of 10 kJ/mol or more.", "On 29, the kelvins at which a measured pressure is reached were off by 8%, 12%, 8% and 12%, in that order of methods, and the pressures by a mean 1.0, 1.6, 1.0 and 1.7 powers of ten. For the 16 metal-organics, hypothetical packings included, log10 of the calculated pressure over the measured one averaged +1.2, +1.9, +0.1 and +2.4, and 9 M(acac)3's entropies of sublimation were 12 to 20% too high, which r²SCAN+rVV10's high enthalpies offset.", "Hypothetical packings were off by 24% in 25 enthalpies and 15% in 6 temperatures, in rev-vdW-DF2. The worst temperature, ZrBr4's, was off by -44%.", "A second DFT program, our DFT code, repeated 44 early crystals' static energies on the same structures. It differed by a mean 1.5% in r²SCAN+rVV10, but was always lower in rev-vdW-DF2: by 4 to 7% for compounds with carbon, and by up to 18% for halides.", "In small crystals, 680 eV (six tested) or finer grids (five) moved the static energies by 0.6% at most. Another 3 Å on the least vacuum and the mesh's least repeat (eleven) moved them by up to 0.3%, or 2% in SbI3. A larger cell for the vibrations moved six crystals' entropies by up to 1.6%, and their lowest optical modes by up to 7%, but in 39 whose first cell had forces of over 0.04 eV/Å it moved the entropy by up to 6%, and in 17 of those a low mode by 10 to 58%. ", "For a random 30 early molecules of over 35 atoms, a longer search of the gas's shapes, from another seed, gained at most 0.6 kJ/mol (0.3% of the static energy). "], "spin": {"net_unpaired_electrons": "0", "about": "No other spin of the crystal's own molecule was calculated."}, "sublimation": [{"change": "Y(iPr-guan)3, crystal → Y(iPr-guan)3, gas", "static_energy_kJ_per_mol": {"rev-vdW-DF2": 150.9, "r²SCAN-D4": 132.1, "r²SCAN+rVV10": 159.4, "PBE0-D4": 119.3, "range": "40.1 kJ/mol, 29% of their mean size"}, "enthalpy_at_298_K_kJ_per_mol": {"rev-vdW-DF2": 147.5, "r²SCAN-D4": 128.7, "r²SCAN+rVV10": 155.9, "PBE0-D4": 115.9, "range": "40.0 kJ/mol, 29% of their mean size"}, "entropy_at_298_K_and_1_bar_J_per_mol_K": 260, "zero_point_change_kJ_per_mol": -4.3}], "vapour_pressure_over_the_crystal": {"°C": [25, 150, 200, 250], "log10_Pa": {"r²SCAN-D4": [-3.9, 2.7, 4.3, 5.7], "r²SCAN+rVV10": [-8.7, -0.7, 1.3, 2.9], "PBE0-D4": [-1.7, 4.3, 5.7, 6.9]}, "K_at_which_it_is_133_Pa_(1_Torr)": {"rev-vdW-DF2": 470, "r²SCAN-D4": 409, "r²SCAN+rVV10": 497, "PBE0-D4": 368, "range": "129 K, 30% of their mean size"}}, "parts_of_the_first_static_energy_kJ_per_mol": {"parting_the_rigid_molecules_in_rev-vdW-DF2": 160.6, "their_relaxing_in_the_gas_in_rev-vdW-DF2": -9.7, "the_D4_term_of_r²SCAN-D4": 100.1, "the_D4_term_of_PBE0-D4": 153.8}, "in_rev-vdW-DF2": {"mean_bonds_Å": {"measured": {"Y–N": 2.368}, "relaxed_crystal": {"Y–N": 2.382}, "gas": {"Y–N": 2.38}}, "crystal": {"density_g_per_cm3": 1.181, "short_contacts_between_molecules_Å": {"H···H": 2.18, "C···H": 2.77, "C···C": 3.5}, "lowest_optical_modes_at_Γ_cm-1": "26 29 31 33 37 38 40 41 44 47 48 50", "space_group": "P-1", "hall_symbol": "-P 1", "cell_Å_and_degrees": [10.499, 11.206, 15.96, 90.996, 95.662, 115.219], "fractional_sites": "Y 0.3088 0.1193 0.2584; N 0.0394 0.7163 0.2729; N 0.2135 0.3403 0.0724; N 0.6918 0.3158 0.4174; N 0.0975 0.9474 0.2984; N 0.2549 0.8906 0.2396; N 0.2328 0.2849 0.2168; N 0.2782 0.1674 0.1156; N 0.5612 0.2173 0.2825; N 0.4368 0.2130 0.3919; C 0.0023 0.6278 0.1980; C 0.9595 0.6628 0.3430; C 0.0974 0.3776 0.0720; C 0.3042 0.3915 0.0065; C 0.8101 0.2816 0.4166; C 0.7076 0.4113 0.4845; C 0.8826 0.9249 0.2071; C 0.9440 0.0342 0.3541; C 0.3625 0.7870 0.1483; C 0.4661 0.8661 0.2982; C 0.1410 0.4001 0.3088; C 0.4031 0.4872 0.3015; C 0.1352 0.9549 0.0355; C 0.3740 0.1044 0.9959; C 0.7179 0.1864 0.1888; C 0.6382 0.3662 0.1679; C 0.3331 0.0310 0.4844; C 0.3309 0.2513 0.5144; C 0.9497 0.9261 0.2972; C 0.3285 0.8054 0.2375; C 0.2551 0.4150 0.2518; C 0.2418 0.0994 0.0317; C 0.6792 0.2864 0.2336; C 0.4134 0.1811 0.4792; C 0.1296 0.8507 0.2704; C 0.2408 0.2645 0.1344; C 0.5647 0.2487 0.3647; H 0.0654 0.6803 0.1483; H 0.0208 0.5393 0.2103; H 0.8889 0.5940 0.1745; H 0.9762 0.5763 0.3639; H 0.8435 0.6291 0.3267; H 0.9968 0.7376 0.3963; H 0.0343 0.3322 0.1235; H 0.0272 0.3419 0.0116; H 0.1347 0.4863 0.0795; H 0.3957 0.3681 0.0169; H 0.3439 0.5005 0.0078; H 0.2485 0.3509 0.9425; H 0.7860 0.2029 0.3675; H 0.8307 0.2450 0.4782; H 0.9086 0.3675 0.4051; H 0.6160 0.4349 0.4788; H 0.8043 0.5037 0.4802; H 0.7184 0.3757 0.5481; H 0.8864 0.8463 0.1663; H 0.7706 0.9071 0.2065; H 0.9405 0.0206 0.1799; H 0.9870 0.0321 0.4197; H 0.8339 0.0210 0.3542; H 0.0067 0.1320 0.3312; H 0.2663 0.7408 0.1027; H 0.4201 0.7245 0.1480; H 0.4301 0.8835 0.1257; H 0.4423 0.8701 0.3636; H 0.5318 0.9681 0.2826; H 0.5280 0.8077 0.2949; H 0.0338 0.3444 0.2752; H 0.1516 0.4976 0.3318; H 0.1513 0.3460 0.3643; H 0.4862 0.5084 0.2593; H 0.4187 0.4255 0.3509; H 0.4167 0.5819 0.3316; H 0.0385 0.9488 0.0600; H 0.1820 0.9037 0.0778; H 0.1052 0.9033 0.9721; H 0.4520 0.2065 0.9894; H 0.3450 0.0510 0.9334; H 0.4263 0.0573 0.0380; H 0.7527 0.1298 0.2337; H 0.8033 0.2360 0.1489; H 0.6246 0.1155 0.1475; H 0.6279 0.4502 0.1984; H 0.5355 0.3025 0.1316; H 0.7184 0.4051 0.1235; H 0.2275 0.9934 0.4474; H 0.3197 0.0060 0.5504; H 0.3917 0.9800 0.4589; H 0.3895 0.3595 0.5141; H 0.3101 0.2262 0.5798; H 0.2279 0.2212 0.4754; H 0.8842 0.8303 0.3221; H 0.2614 0.7071 0.2590; H 0.2488 0.4781 0.2005; H 0.1913 0.1465 0.9881; H 0.7734 0.3564 0.2752; H 0.5158 0.2131 0.5192"}, "gas": {"Y(iPr-guan)3": {"search": "The learned potential OrbMol-v2 relaxed 40 shaken starts, with any groups turned, and no other isomer tried. DFT relaxed the shape that it has in the crystal's start, and the potential's lowest. They ended within 0.3 kJ/mol.", "ligand_atoms_at_bonding_distance": "Y has 6 N", "dipole_D": 0.03, "symmetry_within_0.3_Å": {"symmetry_number": 6, "is_chiral": true}, "lowest_modes_cm-1": "31 31 37 44 44 47 50 50 50 58 58 58", "structure_Å": "Y 0.000 0.000 0.000; N 0.137 3.184 -2.744; N 2.794 -0.193 3.138; N -2.931 -2.991 -0.394; N -0.333 2.288 -0.565; N 0.469 0.877 -2.162; N 0.574 0.187 2.302; N 2.203 -0.379 0.817; N -0.661 -2.219 -0.551; N -2.252 -0.754 0.159; C 1.273 3.395 -3.614; C -0.950 4.130 -2.872; C 2.857 0.819 4.169; C 3.746 -1.276 3.248; C -2.987 -3.858 -1.550; C -3.939 -3.211 0.620; C 0.927 3.598 1.093; C -1.565 3.879 0.838; C 1.717 -0.337 -3.891; C -0.794 -0.507 -3.756; C -0.891 1.180 4.002; C -0.970 -1.293 3.519; C 3.681 1.105 -0.474; C 3.999 -1.395 -0.511; C 0.777 -3.825 -1.722; C 0.755 -3.714 0.796; C -3.599 0.811 -1.178; C -4.038 0.497 1.284; C -0.252 3.584 0.109; C 0.423 0.404 -3.546; C -0.074 -0.048 3.593; C 3.573 -0.194 0.337; C -0.081 -3.561 -0.483; C -3.589 -0.185 -0.010; C 0.091 2.124 -1.830; C 1.863 -0.129 2.093; C -1.954 -1.995 -0.263; H 2.052 2.655 -3.391; H 1.007 3.319 -4.686; H 1.697 4.405 -3.445; H -1.330 4.132 -3.913; H -0.642 5.166 -2.626; H -1.773 3.841 -2.207; H 2.130 1.613 3.953; H 3.867 1.273 4.193; H 2.649 0.412 5.178; H 3.570 -2.007 2.448; H 3.623 -1.792 4.221; H 4.795 -0.927 3.184; H -2.214 -3.565 -2.271; H -3.974 -3.765 -2.045; H -2.843 -4.924 -1.289; H -3.765 -2.537 1.468; H -3.883 -4.254 0.989; H -4.966 -3.045 0.239; H 1.879 3.477 0.553; H 0.965 4.549 1.650; H 0.831 2.768 1.813; H -2.417 3.887 0.140; H -1.523 4.854 1.349; H -1.758 3.105 1.597; H 2.598 0.311 -3.759; H 1.702 -0.697 -4.932; H 1.839 -1.210 -3.230; H -1.727 0.055 -3.597; H -0.770 -1.345 -3.040; H -0.809 -0.917 -4.780; H -0.257 2.078 4.073; H -1.383 1.022 4.975; H -1.674 1.379 3.252; H -0.365 -2.190 3.316; H -1.707 -1.183 2.707; H -1.509 -1.448 4.469; H 3.463 1.975 0.164; H 2.956 1.097 -1.304; H 4.696 1.228 -0.890; H 3.941 -2.333 0.064; H 5.031 -1.275 -0.877; H 3.336 -1.494 -1.385; H 0.186 -3.733 -2.647; H 1.219 -4.833 -1.690; H 1.600 -3.094 -1.774; H 0.115 -3.615 1.686; H 1.530 -2.932 0.839; H 1.244 -4.702 0.831; H -2.840 1.595 -1.015; H -4.587 1.290 -1.280; H -3.366 0.298 -2.123; H -4.050 -0.211 2.128; H -5.046 0.928 1.176; H -3.344 1.314 1.540; H -0.070 4.390 -0.625; H 0.313 1.256 -4.241; H 0.683 -0.240 4.375; H 4.271 -0.102 1.189; H -0.879 -4.324 -0.441; H -4.317 -0.979 -0.257"}}}, "run_times": ["r²SCAN single point on a molecule, to choose its spin, in VASP (97 atoms): 164 s on 32 vCPUs (AMD EPYC).", "rev-vdW-DF2 relaxation of a crystal and its cell in VASP (194 atoms): 3,624 s on 16 vCPUs (AMD EPYC).", "rev-vdW-DF2 force constants of a crystal by finite differences in VASP, 8 runs (194 atoms): 5,124 to 21,168 s each on 16 vCPUs (AMD EPYC, Intel Xeon).", "phonons and free energies from the force constants, in Phonopy (194 atoms): 7 s on 4 vCPUs (AMD EPYC).", "single points on a crystal, up to r²SCAN+rVV10, in VASP (194 atoms): 974 s on 16 vCPUs (AMD EPYC).", "single points on a crystal, up to PBE0, in VASP (194 atoms): 8,746 s on 16 vCPUs (AMD EPYC).", "rev-vdW-DF2 single point on a molecule in its crystal's shape, in VASP (97 atoms): 167 s on 32 vCPUs (AMD EPYC).", "a search of a molecule's shapes, with the learned potential OrbMol-v2 (97 atoms): 801 s on 8 vCPUs (AMD EPYC).", "rev-vdW-DF2 relaxation of a molecule in VASP, 2 runs (97 atoms): 1,251 to 1,475 s each on 32 vCPUs (AMD EPYC).", "rev-vdW-DF2 force constants of a molecule by finite differences in VASP, 6 runs (97 atoms): 1,408 to 1,839 s each on 32 vCPUs (AMD EPYC).", "single points on a molecule, up to r²SCAN+rVV10, in VASP (97 atoms): 784 s on 32 vCPUs (AMD EPYC).", "single points on a molecule, up to PBE0, in VASP (97 atoms): 1,740 s on 32 vCPUs (AMD EPYC)."]}